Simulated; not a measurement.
{"formula": "MgHfPd2Ga2", "space_group": "P-3m1", "property": "relaxed structure and formation energy", "method": {"name": "r²SCAN", "program": "dft", "known_error": "On alloys and other crystals with few anions or none in our tests, it missed measured formation enthalpies by 0.05 eV per atom and volumes by 1.5% on average. Its competing phases and elements may have used any of our builds. Put on one zero, their energies agreed within 0.13 meV per atom in nine of ten, but about one magnetic run in fifty ended in another state."}, "notes": ["A learned potential took the relaxation's first steps, and DFT finished it. No distortion of lower symmetry was looked for, except any that an order of spins or orbitals brings, so the crystal may be unstable against one.", "The values with spin–orbit coupling rest on a further run, with no atom moved. All the others leave it out.", "The hull is built from a list of measured and predicted phases of these elements, in the same method. Most of those were relaxed by a learned potential and then loosely by DFT, which in a few left the potential's cell as it was.", "In our tests the cohesive energies of 22 transition metals missed by 0.4 eV per atom on average, and a compound carries its elements' errors in proportion.", "The states at the Fermi level are averaged over about 0.1 eV.", "Our list of phases has no other structure of this formula, so none was compared."], "structure": {"cell": {"a": 4.376, "c": 6.052}, "sites": [["Mg", "1a", 0, 0, 0], ["Hf", "1b", 0, 0, 0.5], ["Pd", "2d", "1/3", "2/3", 0.2554], ["Ga", "2d", "1/3", "2/3", 0.7453]], "relaxed_in": "r²SCAN", "before_relaxation": {"source": "a calculated one from the Alexandria database", "space_group": "P-3m1", "cell": {"a": 4.403, "c": 6.116}, "sites": [["Mg", "1a", 0, 0, 0], ["Hf", "1b", 0, 0, 0.5], ["Pd", "2d", "1/3", "2/3", 0.2543], ["Ga", "2d", "1/3", "2/3", 0.7437]]}}, "values": {"formation_energy_eV_per_atom": -0.623, "energy_above_hull_meV_per_atom": 54, "cohesive_energy_eV_per_atom": 4.28, "band_gap_eV": 0.0, "states_at_fermi_level_per_eV_per_atom": 0.47, "unenhanced_sommerfeld_coefficient_mJ_per_K2_per_mol_of_atoms": 1.1, "density_g_per_cm3": 9.18, "volume_Å3_per_atom": 16.73, "magnetic_order": "none", "formation_energy_with_spin_orbit_eV_per_atom": -0.621, "band_gap_with_spin_orbit_eV": 0.0, "states_at_fermi_level_with_spin_orbit_per_eV_per_atom": 0.46, "dimensions_of_bonding": 3, "is_polar": false, "nearest_neighbours_Å": {"Pd–Ga": 2.53, "Hf–Pd": 2.93, "Mg–Ga": 2.96}, "neighbours": {"Mg": "6 Ga at 2.96 Å, 6 Pd at 2.96 Å and 2 Hf at 3.03 Å", "Hf": "6 Pd at 2.93 Å, 6 Ga at 2.93 Å and 2 Mg at 3.03 Å", "Pd": "5 Ga (3 at 2.53, 1 at 2.97 and 1 at 3.09 Å), 3 Hf at 2.93 Å and 3 Mg at 2.96 Å", "Ga": "5 Pd (3 at 2.53, 1 at 2.97 and 1 at 3.09 Å), 3 Hf at 2.93 Å and 3 Mg at 2.96 Å"}, "shortest_distances_of_other_pairs_Å": {"Pd–Pd": 3.89, "Ga–Ga": 3.9}, "lowest_mixture_of_other_formulas": [{"formula": "Mg2Pd3Ga", "space_group": "P-3m1", "share_of_atoms": 0.333, "formation_energy_eV_per_atom": -0.717, "structure_is_by_analogy": true}, {"formula": "Hf2Ga3", "space_group": "Fdd2", "share_of_atoms": 0.278, "formation_energy_eV_per_atom": -0.561, "structure_is_from": "the Materials Project"}, {"formula": "MgPd2Ga", "space_group": "Fm-3m", "share_of_atoms": 0.222, "formation_energy_eV_per_atom": -0.71, "structure_is_from": "the Materials Project"}, {"formula": "HfPdGa", "space_group": "P-62c", "share_of_atoms": 0.167, "formation_energy_eV_per_atom": -0.749, "structure_is_from": "the Materials Project"}], "energy_above_that_mixture_meV_per_atom": 54}, "notes_on_the_results": {"notes": ["The formation energy is relative to hcp Mg, hcp Hf, fcc Pd (ferromagnetic in r²SCAN, unlike the real metal; the moments lower that metal by about 10 meV per Pd atom) and α-Ga.", "No lower state came from starting with parallel or opposed spins."]}, "run_times": {"relaxation_and_ground_state": ["The learned potential PET-MAD, first guess at the structure, which DFT may not use (6 atoms): 23 s on 4 vCPUs (Intel Xeon).", "r²SCAN single point, 7 runs: from 8 s (6 atoms, 384 k-points, light settings) to 19 s (12 atoms, 192 k-points, spin-polarised, light settings) on 4 vCPUs (AMD EPYC), summing to 79 s.", "r²SCAN single point, 2 runs (12 atoms, 192 k-points, spin-polarised, light settings): 15 s each on 16 vCPUs (AMD EPYC).", "r²SCAN relaxation (6 atoms, 450 k-points, 6 steps): 18 s on 4 vCPUs (AMD EPYC).", "r²SCAN relaxation (6 atoms, 972 k-points, 5 steps): 10 s on 16 vCPUs (AMD EPYC).", "r²SCAN single point with band energies (6 atoms, 486 k-points, bands at 231 k-points): 15 s on 4 vCPUs (AMD EPYC).", "r²SCAN single point with density of states (6 atoms, 240 k-points, 1,920-point k-mesh for the density of states): 12 s on 4 vCPUs (AMD EPYC).", "r²SCAN+SOC single point with density of states (6 atoms, 240 k-points, 1,920-point k-mesh for the density of states): 17 s on 16 vCPUs (AMD EPYC).", "Together these used 25 vCPU-minutes."]}}